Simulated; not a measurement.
{"reaction": "SnF4 → SnF3 + F", "what": "Loss of F from tin tetrafluoride as a radical, in the gas", "about": "Each species is calculated as one uncharged molecule in vacuum, in its lowest form found, whatever its form in a real solid, liquid or vapour. Molecules are chosen to fill series, and some have never been made.", "series": ["Loss of F from MF4 as a radical, in the gas", "Loss of X from SnF3X as a radical, in the gas", "Loss of X from SnX4 as a radical, in the gas", "Loss of F from SnF3Z as a radical, in the gas", "Loss of F from SnFZ3 as a radical, in the gas", "Loss of F from SnFₙMe₄₋ₙ as a radical, in the gas", "Loss of F from SnFₙ(OH)₄₋ₙ as a radical, in the gas", "Loss of F from SnFₙCl₄₋ₙ as a radical, in the gas", "Loss of F from SnFₙH₄₋ₙ as a radical, in the gas", "Loss of F from SnFₙ as a radical, in the gas"], "method": {"program": "The DFT code, in Gaussian basis sets, with all electrons and scalar relativity (X2C).", "structures": "Shapes, conformers and spins were searched with the learned potential OrbMol-v2. The lowest few of each spin were then relaxed in PBE0-D3(BJ), which also gave the harmonic vibrations. That used x2c-TZVPPall on C and H, and the energies' basis on other atoms.", "energies": "Single points on those structures, each with a search for lower electronic states, in x2c-TZVPPall (quadruple zeta from K on) with added diffuse functions, and with no counterpoise correction. Open shells are unrestricted, and so is a singlet where that lowers it. Each species has the spin that is lowest in ωB97M-V, which is the main method. ωB97M(2) is a double hybrid.", "CCSD(T)": "On restricted Hartree–Fock orbitals, in x2c-TZVPPall, plus MP2's change on going to x2c-QZVPPall with added diffuse functions. Hf to Hg instead have cc-pwCVTZ-PP and cc-pwCVQZ-PP, with core potentials. The valence is correlated, with any shells just under it, and the rest is frozen. It isn't extrapolated to a complete basis.", "thermal_terms": "An ideal gas at 1 bar, of rigid rotors with PBE0-D3(BJ)'s unscaled harmonic vibrations. The entropy of modes under about 100 cm⁻¹ is damped by Grimme's formula. Only one conformer counts, so entropies and free energies of floppy molecules are rough. All the methods share these terms, and the spin–orbit shift.", "charges_and_bond_orders": "Intrinsic charges and spin populations come from the DFT code's own form of intrinsic atomic orbitals, and bond orders are Wiberg–Mayer indices in similar orbitals.", "spin_orbit_coupling": "Its shift is that of self-consistent two-component PBE0, in a triple-zeta basis with spin–orbit core potentials on heavy atoms. A light degenerate radical has its first-order lowering instead, and a free F, Cl or Br atom has its hydride's shift plus that lowering (an atom's from the DFT code's built-in PBE atom)."}, "check_against_measurements": "On 36 measured main-group bond enthalpies (nearly all to H, halogens or alkyls, and none of them to Ga or In), ωB97M-V is off by a mean of 10 kJ/mol (3.1%), and passes the marks that were set beforehand. Its changes between like molecules are 18% off, and 40 of the 40 clear ones have the right sign. The other methods' mean errors are PBE0-D3(BJ) 4.7% on 39, r²SCAN-D4 5.4% on 39, ωB97M(2) 3.3%, CCSD(T) 3.3% on 38. Cases that the two ωB97M functionals were probably fitted to don't count for those.", "check_of_the_search": "Of 139 random reactions that were searched again, with 2.5 times the effort and other random starts, 0 of 263 species and 2 of 32 saddles came out over 4 kJ/mol lower. The largest fall in a barrier was 41 kJ/mol (13%). The reaction enthalpies moved by a mean of 0.1 kJ/mol (0.04%). That leaves out 1 whose repeat hadn't ended.", "products_less_reactants": {"enthalpy_at_298_K_kJ_per_mol": {"ωB97M-V": 442.3, "PBE0-D3(BJ)": 429.2, "r²SCAN-D4": 437.6, "ωB97M(2)": 446.4, "CCSD(T)": 450.0}, "agreement": "The 5 values agree on its sign. They span 21 kJ/mol, or 5% of ωB97M-V's.", "its_parts_kJ_per_mol": {"ωB97M-V electronic energy": 448.1, "spin–orbit shift": -1.8, "PBE0-D3(BJ) zero-point energy": -7.1, "heating to 298 K": 3.2}, "PBE0-D3(BJ)_entropy_at_298_K_J_per_mol_K": 150, "ωB97M-V_Gibbs_energy_at_1_bar_kJ_per_mol": {"298 K": 398, "500 K": 367, "700 K": 336}, "D3(BJ)_dispersion's_part_of_PBE0's_value_kJ_per_mol": 1.6}, "the_broken_bond_in_PBE0-D3(BJ)": {"ligand": "F", "distances_Å": {"Sn–F": 1.879}, "bond_order": 0.66, "relaxed_force_constant_N_per_m": 444, "ligand's_intrinsic_charge_e": -0.56, "ligand's_Bader_charge_e": -0.68, "electronic_energy_to_part_the_unrelaxed_fragments_kJ_per_mol": 441, "their_relaxation_afterwards_kJ_per_mol": {"the rest": -7, "the ligand": 0}}, "ceilings_on_the_rate": {"method": "A rough ceiling, as no path was searched: the equilibrium constant, times the rate at which the two products would rejoin if every collision of hard spheres 5 Å across did so, and at most kT/h. A barrier to rejoining, a change of spin or the need to line up makes the real rate lower, perhaps by powers of ten. It's the forward rate alone, in the high-pressure limit, so a small molecule at a reactor's pressure can be far slower, and a surface far faster. The rates aren't checked against measurements, and an error of 10 kJ/mol changes one 8-fold at 300 °C. The methods share their entropies, whose error can be tenfold too, and isn't in the spread.", "200 °C": {"log10_of_the_rate_per_s": {"ωB97M-V": -31.0, "PBE0-D3(BJ)": -29.5, "r²SCAN-D4": -30.5, "ωB97M(2)": -31.4, "CCSD(T)": -31.8}, "spread_across_methods_in_powers_of_ten": 2.3, "in_ωB97M-V": {"set_by": "the products' parting", "ΔH_kJ_per_mol": 443, "log10_of_the_prefactor_of_exp(−ΔH/RT)_per_s": 17.9}}, "300 °C": {"log10_of_the_rate_per_s": {"ωB97M-V": -22.5, "PBE0-D3(BJ)": -21.3, "r²SCAN-D4": -22.1, "ωB97M(2)": -22.9, "CCSD(T)": -23.2}, "spread_across_methods_in_powers_of_ten": 1.9, "in_ωB97M-V": {"set_by": "the products' parting", "ΔH_kJ_per_mol": 443, "log10_of_the_prefactor_of_exp(−ΔH/RT)_per_s": 17.9}}, "400 °C": {"log10_of_the_rate_per_s": {"ωB97M-V": -16.5, "PBE0-D3(BJ)": -15.5, "r²SCAN-D4": -16.2, "ωB97M(2)": -16.8, "CCSD(T)": -17.1}, "spread_across_methods_in_powers_of_ten": 1.6, "in_ωB97M-V": {"set_by": "the products' parting", "ΔH_kJ_per_mol": 443, "log10_of_the_prefactor_of_exp(−ΔH/RT)_per_s": 17.8}}}, "species": [{"species": "SnF4", "name": "tin tetrafluoride", "formula": "F4Sn", "spin": "singlet", "starts_relaxed": {"by the learned potential": 16, "by DFT, until clearly higher": 3}, "in_PBE0-D3(BJ)": {"bonds_to_the_centre": [{"ligand": "F", "count": 4, "distances_Å": {"Sn–F": 1.878}, "bond_order": 0.66, "relaxed_force_constant_N_per_m": 445, "ligand's_intrinsic_charge_e": -0.56}], "angles_degrees": {"F–Sn–F": [109, 110]}, "centre's_charge_e": {"intrinsic": 2.25, "Bader": 2.73}, "dipole_moment_D": 0.01, "highest_filled_level_eV": -12.44, "orbital_gap_eV": 8.8, "zero_point_energy_kJ_per_mol": 21.2, "entropy_at_298_K_J_per_mol_K": 325, "strongest_harmonic_infrared_bands_[cm⁻¹,km/mol]": [[183, 129], [686, 277]], "atoms_Å": "Sn 0.000 0.000 0.000; F -1.340 -0.125 -1.311; F -0.674 0.909 1.499; F 1.472 0.939 -0.695; F 0.541 -1.726 0.506"}}, {"species": "SnF3", "name": "tin trifluoride", "formula": "F3Sn", "spin": "doublet", "⟨S²⟩_in_ωB97M-V": 0.754, "starts_relaxed": {"by the learned potential": 16, "by DFT, until clearly higher": 3}, "in_PBE0-D3(BJ)": {"bonds_to_the_centre": [{"ligand": "F", "count": 3, "distances_Å": {"Sn–F": 1.909}, "bond_order": 0.68, "relaxed_force_constant_N_per_m": 369, "ligand's_intrinsic_charge_e": -0.56}], "angles_degrees": {"F–Sn–F": [106]}, "centre's_charge_e": {"intrinsic": 1.69, "Bader": 2.07}, "centre's_intrinsic_spin_population": 0.69, "dipole_moment_D": 3.1, "highest_filled_level_eV": -8.77, "orbital_gap_eV": 3.22, "zero_point_energy_kJ_per_mol": 14.0, "entropy_at_298_K_J_per_mol_K": 316, "strongest_harmonic_infrared_bands_[cm⁻¹,km/mol]": [[150, 20], [182, 33], [613, 29], [625, 204]], "atoms_Å": "Sn 0.000 0.000 0.000; F -1.341 -0.200 -1.345; F -0.804 1.044 1.382; F 1.346 1.113 -0.772"}}, {"species": "F", "name": "fluorine atom", "formula": "F", "smiles": "[F]", "spin": "doublet", "⟨S²⟩_in_ωB97M-V": 0.752}], "run_times": ["search over shapes, conformers and spins, with the learned potential OrbMol-v2, 2 runs (4 to 5 atoms): 10 to 16 s each on 4 vCPUs (AMD EPYC).", "PBE0-D3(BJ) relaxations and vibrations, in the DFT code, 3 runs (1 to 5 atoms): 4 to 202 s each on 4 vCPUs (AMD EPYC).", "single points in four functionals, with PBE0's charges and bond orders, in the DFT code, 3 runs (1 to 5 atoms): 3 to 57 s each on 4 vCPUs (AMD EPYC).", "PBE0 single points without and with spin–orbit coupling, in the DFT code, 3 runs (2 to 5 atoms): 3 to 27 s each on 4 vCPUs (AMD EPYC).", "CCSD(T) in a triple-zeta basis, and MP2 in a quadruple-zeta one, in the DFT code, 2 runs (4 to 5 atoms): 23 to 32 s each on 8 vCPUs (AMD EPYC).", "CCSD(T) in a triple-zeta basis, and MP2 in a quadruple-zeta one, in the DFT code (1 atoms): 4 s on 4 vCPUs (AMD EPYC).", "PBE0-D3(BJ) single points of the two unrelaxed fragments, in the DFT code (4 atoms): 6 s on 4 vCPUs (AMD EPYC)."]}